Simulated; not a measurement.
{"formula": "Cs4KHg3F12", "space_group": "Im-3m", "property": "plasma frequency and Fermi velocity", "method": {"name": "r²SCAN", "program": "The DFT code and BoltzTraP2 26.3.1", "known_error": "In our tests on 28 metals, its plasma frequencies missed the measured ones by 13% in the median and were mostly too high, most of all in the magnets Fe and FeSn, at 1.7 and 2.6 times the measured."}, "notes": ["BoltzTraP2 interpolated the bands from 29 irreducible k-points. The sums over the Fermi surface are at 300 K, without spin–orbit coupling. The plasma frequency is Drude's, unscreened. All electrons are taken to have one mean free path λ, which isn't calculated. Correlations that make electrons heavier are left out.", "These are the figures of the magnetic order that is given, and can change much with that order.", "The remaining notes are on the crystal's structure and ground state.", "Without a U, r²SCAN can turn an insulating oxide or halide with moments into a metal.", "r²SCAN can give a metal moments that are too large, or that the real one lacks, and can choose the wrong order."], "caution": "The crystal's structure or ground state is in some doubt; see the notes after the results.", "structure": {"cell": {"a": 9.269}, "sites": [["Cs", "8c", 0.25, 0.25, 0.25], ["K", "2a", 0, 0, 0], ["Hg", "6b", 0, 0.5, 0.5], ["F", "12d", 0.25, 0, 0.5], ["F", "12e", 0.2709, 0, 0]], "relaxed_in": "r²SCAN", "starting_structure": "a calculated one from the Alexandria database"}, "values": {"plasma_frequency_eV": 1.12, "rms_fermi_velocity_1e5_m_per_s": 1.74, "resistivity_times_mean_free_path_1e-16_ohm_m2": 74.0, "spin_polarisation_of_current_percent": -100}, "ground_state": {"method": "r²SCAN", "program": "dft", "energy_above_hull_meV_per_atom": 0, "magnetic_order": "ferromagnetic", "kind_of_order_is_decided_in_this_method": false}, "notes_on_the_results": {"notes": ["The mean plasma frequency is 0.02 eV for the majority spin and 1.12 eV for the minority spin, which add in squares. In these sums the two spins have 0.00 and 0.32 states per eV and atom. With one relaxation time, the current's spin polarisation is 100%, in favour of the minority spin.", "The remaining notes are on the crystal's structure and ground state.", "The ground state's Fermi level lies about 0.2 eV below a gap of about 2.8 eV, with 1 hole between them for every 20 atoms. A functional without exact exchange, or a high symmetry, can spread out a carrier that the real crystal traps."]}, "run_times": {"this_property": ["r²SCAN single point with band energies, 3 runs (20 atoms, 6×6×6 k-mesh, spin-polarised): from 18 s (bands at 16 k-points) to 96 s (bands at 320 k-points) on 16 vCPUs (Intel Xeon), summing to 2.2 min.", "BoltzTraP2, band interpolation and Boltzmann transport, 2 runs (20 atoms, 6 bands): 4 s (16 irreducible k-points) and 4 s (29 irreducible k-points) on 4 vCPUs (AMD EPYC).", "Together these used 36 vCPU-minutes."]}}